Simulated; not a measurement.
{"formula": "Zr3GeO8", "space_group": "I-42m", "property": "point defect", "of": {"defect": "Al on Ge's site"}, "method": {"name": "r²SCAN supercell at one k-point, searched from several starting structures in PBEsol, relaxed in VASP, given its energies by single points in our DFT code, corrected for its size, and set against HSE06's band edges, with VASP's changes of energy in a larger supercell of 144 atoms", "program": "VASP 6.6.1 for the supercells' structures, with our DFT code for their energies, our DFT code for the band edges and the permittivity, and pydefect 0.10.1 for the correction", "known_error": "Twenty-four acceptors' levels were 0.26 eV from measured ones on average, and mostly too deep; formation energies were 0.5 eV off for Schottky and Frenkel pairs, nearly all in halides, and a like calculation of neutral oxygen vacancies was 0.8 eV off; those tests had no larger supercell, with which 21 acceptors' error fell from 0.22 to 0.16 eV. All those tests but the oxygen vacancies' had VASP's energies for the supercells, and not our DFT code's. The cells weren't relaxed again in our DFT code, which would usually change the energies only slightly."}, "notes": ["Charges from +1 to −1 were calculated, in a supercell of 60 atoms whose images lie 9.5 Å apart. There, at one mean-value k-point, away from Γ, VASP relaxed ten defect structures with PBEsol, and then, with r²SCAN, the best at each charge that the defect held. A relaxation stops, often at its first step in the second functional, once it is predicted to gain under 4 meV more in the first or 8 meV in the second, and that gain is counted. One that runs out of steps may have up to 50 meV left. The size correction (after Kumagai and Oba) uses a static permittivity of 16 to 27 by axis.", "This Al has no valence electron left to give once the defect's charge is −1, so at +1 the further holes are on the host's atoms, some of which may have formed a new bond. Only the nearest neighbours are listed, so longer bonds may be left out. HSE06 often makes so wide a gap too narrow, by a few tenths of an eV or, in the widest, by over 2 eV, so levels may lie further from one edge or both than is given, and one just inside the true gap may be missed. The edges' error also passes into the formation energies of charged states, and of those with a shallow or localised carrier.", "The remaining notes are on the crystal's structure and ground state.", "The gap in r²SCAN is typically 20 to 30% too narrow, by our tests."], "values": {"host_band_gap_eV": 5.72, "stable_charges": [1, -1], "transition_levels": [{"charges": "+1/-1", "above_valence_band_eV": 0.96, "below_conduction_band_eV": 4.76}], "formation_energy_with_fermi_level_at_valence_band_top_eV": {"+1": 1.15, "-1": 3.08}, "formation_energy_with_fermi_level_in_mid_gap_eV": 0.22, "growth_for_these_energies": {"favours_the_defect": "most", "chemical_potentials_from_elements_at_0_K_eV": {"Al": -6.62, "Ge": -3.38}, "in_equilibrium_with": ["O₂ gas at 1000 K and 1 bar", "solid ZrO₂ from the Materials Project", "solid Al₂O₃ from the Materials Project"]}}, "structure": {"cell": {"a": 5.015, "c": 10.493}, "sites": [["Zr", "2a", 0, 0, 0], ["Zr", "4d", 0, 0.5, 0.25], ["Ge", "2b", 0, 0, 0.5], ["O", "8i", 0.1961, 0.1961, 0.1598], ["O", "8i", 0.2132, 0.2132, 0.4113]], "relaxed_in": "r²SCAN", "starting_structure": "a measured one from the Crystallography Open Database"}, "ground_state": {"method": "r²SCAN", "program": "our DFT code", "energy_above_hull_meV_per_atom": 2, "magnetic_order": "none"}, "notes_on_the_results": {"notes": ["Aligned by the mean electrostatic potential, HSE06's valence-band top lies 0.74 eV below r²SCAN's, and its conduction-band bottom 0.39 eV above r²SCAN's, whose gap is 4.60 eV with the supercell's settings. Unless it is said below, a deep level stays put while those edges move, so its depth changes by that edge's shift.", "The formation energies and levels are from single points in our DFT code with r²SCAN, at the same k-point, on the structures that VASP relaxed: the perfect cell's and the defect's at charges of +1 and −1, and also as the trapped hole distorts it. The elements' energies are our DFT code's too, as the chemical potentials are. The structures, the spins, the orbitals that decide which states count, the changes in the larger supercell and the relaxation that follows a capture are VASP's. So are r²SCAN's own gap and band edges above.", "With r²SCAN, VASP also relaxed the states that are stable or nearly so in a larger supercell, of 144 atoms whose images lie 11.9 Å apart, and corrected them likewise. That changed their energies by +0.20 eV at +1, +0.06 eV at 0 with the hole trapped, +0.02 eV at 0 with the hole trapped in another way and +0.02 eV at −1. The results include those changes, while the structures, the relaxation that follows a capture and any other state's energy are the first cell's. Counting from the valence-band top, the first cell alone gave (+1/−1) at 1.06 eV.", "The level (+1/−1) takes more than one electron at once (negative U), and there the charge 0 lies 0.20 eV higher with its hole self-trapped (and its self-interaction taken out).", "At a charge of −1, it has 4 O at 1.79 Å, where Ge had 4 O at 1.78 Å. At a charge of +1, it has 5 O at 1.74 to 1.95 Å, where Ge had 4 O at 1.78 Å, and lies 0.5 Å off the site, and 2 O atoms have moved 0.7 to 0.8 Å off their sites.", "These energies put the crystal 2 meV per atom above its competing phases of other formulas, which is within the functional's error, so it is taken as level with them, which narrows the chemical potentials' range or fixes them.", "The following capture's numbers are only for information, and aren't settled, since one of its two states is never stable. At a charge of 0 the defect can capture an electron from the conduction-band bottom, which frees 4.96 eV. The atoms then move, by 3.2 amu^½ Å in mass-weighted distance, and give 1.46 eV to phonons, so the emission peaks at 3.50 eV. Of that relaxation, 0.40 eV is the correction for the cell's size, mostly for the ions' polarisation beyond it. The motion and its forces are only those within the cell. By the forces that set off that motion, the phonons' mean energy is 49 meV, and so the Huang–Rhys factor is 30. That makes the band 0.63 eV wide at half its height in the cold, and 0.73 eV at 300 K. The two states' parabolas cross 2.1 eV up, which is the classical barrier to capture without light. Any error in HSE06's gap passes into these energies. This capture is at the level (0/−1), 0.76 eV above the valence-band top and 4.96 eV below the conduction-band bottom. That isn't among the levels above, since the state at a charge of 0 misses being stable by 0.20 eV where it comes nearest. In that state the hole traps itself. 67% of its orbital is on one O, with 12% on another O nearby. The first O's bond to Al, of 1.79 Å, lengthens by 0.04 Å, and its 3 bonds to Zr, of 2.17 to 2.44 Å, lengthen by between 0.03 and 0.44 Å. The O moves 0.29 Å relative to those neighbours.", "With the Fermi level at the valence-band top, the formation energy is 2.32 eV at a charge of 0. By these runs that charge is never stable.", "O₂ is taken as no richer than at 1000 K and 1 bar, and all else is at 0 K. With the Fermi level less than 2.64 eV below the conduction-band bottom its energy is below zero, so it would form until it had pushed the Fermi level back."]}, "run_times": {"this_property": ["Our DFT code, r²SCAN single point, 5 runs: from 4 s (12 atoms, 75 k-points) to 27 s (60 atoms, 1 k-point, charged cell) on 4 vCPUs, summing to 87 s.", "Our DFT code, HSE06 single point with band energies (12 atoms, 75 k-points, bands at 6 k-points): 53 s on 16 vCPUs (AMD EPYC).", "Our DFT code, r²SCAN single point with band energies, 2 runs (12 atoms, 147 k-points): 10 s (bands at 4 k-points) and 24 s (bands at 15 k-points) on 4 vCPUs (Intel Xeon).", "Our DFT code, r²SCAN DFPT Γ-point phonons, permittivity and Born charges with their ground state (12 atoms, 75 k-points, 75-point k-mesh for the density and further k-points of its own for the field's response): 77 s on 4 vCPUs (Intel Xeon Platinum 8488C).", "pydefect, finite-size charge corrections, 19 runs: 2 to 3 s each on 4 vCPUs (Intel Xeon), summing to 40 s.", "Its runs, timed or not, include those on the perfect crystal, and any on an element, but not those behind its hull of competing phases."]}}